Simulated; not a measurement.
{"formula": "KCoH3", "space_group": "P6_3/mmc", "property": "relaxed structure and formation energy", "method": {"name": "r²SCAN", "program": "dft", "known_error": "On magnetic metals in our tests, it missed measured formation enthalpies by 0.08 eV per atom and volumes by 2% on average. Its competing phases and elements may have used any of our builds. Put on one zero, their energies agreed within 0.13 meV per atom in nine of ten, but about one magnetic run in fifty ended in another state."}, "notes": ["A learned potential took the relaxation's first steps, and DFT finished it. No distortion of lower symmetry was looked for, except any that an order of spins or orbitals brings, so the crystal may be unstable against one.", "The hull is built from a list of measured and predicted phases of these elements, in the same method. Most of those were relaxed by a learned potential and then loosely by DFT, which in a few left the potential's cell as it was.", "In our tests the cohesive energies of 22 transition metals missed by 0.4 eV per atom on average, and a compound carries its elements' errors in proportion.", "The formation energy leaves out zero-point energy, which matters with so much hydrogen.", "The formation energy is relative to bcc K, ferromagnetic fcc Co (lower in r²SCAN than its usual form) and H₂ molecules.", "Our list of phases has no other structure of this formula, so none was compared.", "r²SCAN can give a metal moments that are too large, or that the real one lacks, and can choose the wrong order."], "caution": "Some of these results are doubtful; see the notes after them.", "structure": {"cell": {"a": 5.58, "c": 4.571}, "sites": [["K", "2c", "1/3", "2/3", 0.25], ["Co", "2a", 0, 0, 0], ["H", "6h", 0.8726, 0.7452, 0.25]], "relaxed_in": "r²SCAN", "before_relaxation": {"source": "a calculated one, made by putting other elements into a structure from the Materials Project or the Crystallography Open Database and relaxing it with the learned potential PET-OMat", "space_group": "P6_3/mmc", "cell": {"a": 5.627, "c": 4.619}, "sites": [["K", "2c", "1/3", "2/3", 0.25], ["Co", "2a", 0, 0, 0], ["H", "6h", 0.8751, 0.7502, 0.25]]}}, "values": {"formation_energy_eV_per_atom": -0.232, "energy_above_hull_meV_per_atom": 0, "cohesive_energy_eV_per_atom": 2.75, "band_gap_eV": 0.0, "states_at_fermi_level_per_eV_per_atom": 0.06, "unenhanced_sommerfeld_coefficient_mJ_per_K2_per_mol_of_atoms": 0.14, "density_g_per_cm3": 2.72, "volume_Å3_per_atom": 12.33, "magnetic_order": "antiferromagnetic", "kind_of_order_is_decided_in_this_method": false, "net_moment_μB_per_formula_unit": 0.0, "dimensions_of_bonding": 3, "is_polar": false, "nearest_neighbours_Å": {"Co–H": 1.68, "K–H": 2.82}, "neighbours": {"K": "12 H (6 at 2.82 and 6 at 3.03 Å) [distorted KH₁₂ anticuboctahedron]", "Co": "6 H at 1.68 Å and 2 Co at 2.29 Å (Co–Co–Co 180°) [CoH₆ octahedron, angles 79 to 101°]", "H": "2 Co at 1.68 Å (86° apart) and 4 K (2 at 2.82 and 2 at 3.03 Å)"}, "shortest_distances_of_other_pairs_Å": {"K–Co": 3.42, "K–K": 3.95}, "lowest_mixture_of_other_formulas": [{"formula": "K3Co2H9", "space_group": "P6_3/mmc", "share_of_atoms": 0.933, "formation_energy_eV_per_atom": -0.249, "structure_is_from": "Alexandria"}, {"formula": "Co", "share_of_atoms": 0.067}], "energy_above_that_mixture_meV_per_atom": 0}, "notes_on_the_results": {"notes": ["The states at the Fermi level are averaged over about 0.1 eV. Its bands overlap so little that this average may be what gives it most of them, so they and the Sommerfeld coefficient are only rough.", "Through its 6 H, Co shares faces with 2 Co. That count leaves out K.", "The magnetic order is undecided, since the lowest states are too close to rank with confidence.", "It has no gap, as the valence and conduction bands overlap, by at least 0.10 eV.", "Its bands, in r²SCAN, touch or overlap only slightly, and that functional can close a real gap."]}, "run_times": {"relaxation_and_ground_state": ["The learned potential PET-OMat, first guess at the structure, which DFT may not use (10 atoms): 11 s on 4 vCPUs (AMD EPYC).", "r²SCAN single point, 9 runs: from 4 s (10 atoms, 441 k-points, light settings) to 68 s (20 atoms, 240 k-points, spin-polarised, light settings) on 4 vCPUs, summing to 2.8 min.", "r²SCAN single point, 5 runs (spin-polarised): from 5 s (20 atoms, 245 k-points, light settings) to 10 s (20 atoms, 550 k-points) on 16 vCPUs, summing to 36 s.", "r²SCAN relaxation (10 atoms, 189 k-points, spin-polarised, 7 steps): 10 s on 4 vCPUs (Intel Xeon 6975P-C).", "r²SCAN single point (10 atoms, 441 k-points, spin-polarised, light settings): 32 s on 4 vCPUs (AMD EPYC).", "r²SCAN single point with band energies (20 atoms, 550 k-points, bands at 194 k-points, spin-polarised): 4 s on one H100 GPU.", "r²SCAN single point with band energies, 2 runs (20 atoms, 550 k-points, spin-polarised): 91 s (bands at 35 k-points) and 94 s (bands at 50 k-points) on 4 vCPUs.", "Together these used 36 vCPU-minutes and 4 s of an H100."]}}